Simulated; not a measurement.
{"formula": "Pd3Sn", "space_group": "Pm-3m", "property": "pair of antisites", "of": {"defect": "Pd and Sn on each other's sites", "charge": 0}, "method": {"name": "r²SCAN supercell, relaxed in a fixed cell", "program": "dft", "known_error": "It wasn't checked against measurement; in seven tests a larger cell changed it by up to 0.34 eV, and may change it by more where the two atoms aren't neighbours or leave their sites."}, "notes": ["Two nearby atoms of unlike elements, from among Pd and Sn, were exchanged in a supercell of 48 atoms that repeats every 9.8 Å, and all atoms were relaxed in the fixed cell.", "The values leave out spin–orbit coupling."], "caution": "The crystal's structure or ground state is in some doubt; see the notes after the results.", "structure": {"cell": {"a": 4.002}, "sites": [["Pd", "3c", 0, 0.5, 0.5], ["Sn", "1a", 0, 0, 0]], "relaxed_in": "r²SCAN", "starting_structure": "a measured one from the Crystallography Open Database"}, "values": {"energy_to_exchange_two_nearby_atoms_eV": 1.6}, "ground_state": {"method": "r²SCAN", "program": "dft", "energy_above_hull_meV_per_atom": 0, "magnetic_order": "none"}, "notes_on_the_results": {"notes": ["The pair is Pd–Sn (2.83 Å), whose exchange takes 1.60 eV.", "The mean distance to the atoms that were nearest to each site goes from 2.83 to 2.86 Å with Sn on Pd's site (9 Pd and 3 Sn, which end at 2.66 to 3.28 Å) and from 2.83 to 2.82 Å with Pd on Sn's site (1 Sn and 11 Pd, which end at 2.66 to 2.89 Å).", "A learned potential (PET-OMat) gave DFT its first guess, and found no other low minimum by pushing the atoms around this pair, leaving aside any in which it goes back.", "The remaining notes are on the crystal's structure and ground state.", "Learned potentials relaxed some other structures of this formula and put them higher, and DFT didn't calculate them, so one may still be lower.", "Spin–orbit coupling takes the ground state's density of states at the Fermi level from 0.21 to 0.16 per eV per atom."]}, "run_times": {"this_property": ["The learned potential PET-OMat, relaxations of a supercell with an antisite pair (48 atoms, 1 defect position): 19 s on 16 vCPUs (Intel Xeon).", "r²SCAN relaxation in a fixed cell, 2 runs (48 atoms, 3×3×3 k-mesh): 5.3 min (4 steps) and 6.1 min (5 steps) on 16 vCPUs (AMD EPYC).", "r²SCAN single point, 3 runs (48 atoms): from 5.7 min (3×3×3 k-mesh, spin-polarised) to 15 min (192 k-points) on 16 vCPUs (AMD EPYC), summing to 27 min.", "r²SCAN single point, 2 runs (4 atoms): 6 s (324 k-points) and 27 s (2,304 k-points) on 4 vCPUs (AMD EPYC).", "Together these used 10 vCPU-hours.", "Its runs, timed or not, include those on the perfect crystal."]}}